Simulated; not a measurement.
{"formula": "CaPdNpSe3", "space_group": "P2_1/m", "property": "Mössbauer parameters", "of": {"nucleus": "237Np"}, "method": {"name": "r²SCAN", "program": "dft", "known_error": "In our tests its isomer shifts missed 6 measured ones by 6 mm/s on average, of a range of 92."}, "notes": ["The parameters are for atoms at rest. They are calculated with harder PAW data than usual. Velocities are for the γ ray of 59.54 keV.", "The isomer shift is against NpAl₂, from the density at the nucleus by a straight line that is fitted to the measured shifts of 6 sites. So few sites, of which only one is in a metal, make the known error itself unsure. The one of Np(VI) was missed by 16 mm/s when it was left out of the fit. We haven't compared this nucleus's calculated couplings with measured ones.", "Spin–orbit coupling is left out, which can move the gradients at and beside Np. In our tests it moved some heavy elements' by next to nothing, and Bi's in Bi₂Se₃ by over half.", "The remaining notes are on the crystal's structure and ground state.", "A partly filled 5f shell has several states in r²SCAN, and a calculation can end in one that is up to 0.1 eV per atom above the lowest, with another gap and another ranking of the magnetic orders. In our tests, r²SCAN's volumes for metals with moments on uranium, plutonium or americium ran from 6% too small to 15% too large.", "The ground state's moments on neptunium are the spins alone, without the orbital moments that spin–orbit coupling brings. The real moments on neptunium, and their order, may be quite different, and in many such metals they vanish.", "DFT can miss strong correlation in the 5f bands of neptunium, so the real states at the Fermi level may be quite different.", "r²SCAN can give a metal moments that are too large, or that the real one lacks, and can choose the wrong order."], "caution": "Some of these results are doubtful; see the notes after them.", "values": {"sites": {"Np": {"isomer_shift_mm_per_s": 15, "quadrupole_coupling_mm_per_s": null}}}, "structure": {"cell": {"a": 8.361, "b": 4.075, "c": 9.096, "beta": 106.02}, "sites": [["Ca", "2e", 0.1945, 0.25, 0.222], ["Pd", "2e", 0.1034, 0.25, 0.5295], ["Np", "2e", 0.6905, 0.25, 0.183], ["Se", "2e", 0.0824, 0.25, 0.8593], ["Se", "2e", 0.5703, 0.25, 0.8464], ["Se", "2e", 0.7334, 0.25, 0.499]], "relaxed_in": "r²SCAN", "starting_structure": "a calculated one from the Alexandria database"}, "ground_state": {"method": "r²SCAN", "program": "dft", "energy_above_hull_meV_per_atom": 83, "magnetic_order": "ferromagnetic", "kind_of_order_is_decided_in_this_method": false}, "notes_on_the_results": {"notes": ["At Np the quadrupole coupling comes out as 19.20 mm/s in size. That isn't given as a value, since a coarser mesh of k-points changes it by 15.87 mm/s.", "No quadrupole coupling is given as a value, since the f shell may be partly filled, and this calculation can't be relied on for which of its orbitals are filled.", "No hyperfine field is given, since at Np it usually comes mostly from the 5f electrons' orbital moment, which needs spin–orbit coupling.", "The remaining notes are on the crystal's structure and ground state.", "The magnetic order is undecided, since a further order might lie lower by a rougher run, and the search that included it couldn't be completed.", "Spin–orbit coupling takes the ground state's density of states at the Fermi level from 0.24 to 0.50 per eV per atom. So large a change may come from a sharp peak, and is then unreliable."]}, "run_times": {"this_property": ["r²SCAN single point with electric field gradients, 2 runs (12 atoms, spin-polarised, 800 eV cutoff): 7.2 min (660 k-points) and 9.4 min (288 k-points) on 16 vCPUs (Intel Xeon)."]}}